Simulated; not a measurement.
{"formula": "ScPd15Zn4", "space_group": "P4/mmm", "property": "electric field gradients and quadrupole couplings", "method": {"name": "r²SCAN", "program": "our DFT code", "known_error": "In our tests on 74 crystals, 83 quadrupole couplings of various elements lay typically 10% from the measured ones, and within 25% four times in five, though small ones can be far off."}, "notes": ["The gradients are for atoms at rest. Vzz is the tensor's principal value of largest size. A coupling is the size of eQVzz/h, for the isotope's tabulated quadrupole moment Q (Stone, IAEA, INDC(NDS)-0833, 2021). A site's number counts its element's sites in the structure's order."], "caution": "Some of these results are doubtful; see the notes after them.", "values": {"sites": {"Sc": {"Vzz_1e21_V_per_m2": -0.31, "asymmetry": 0.0, "Vzz_axis": "along c", "isotope": "45Sc", "quadrupole_coupling_size_MHz": 1.63, "highest_NQR_line_MHz": 0.348}, "Pd1": {"Vzz_1e21_V_per_m2": -11.0, "asymmetry": 0.0, "isotope": "105Pd", "quadrupole_coupling_size_MHz": 176, "highest_NQR_line_MHz": 52.9}, "Pd2": {"Vzz_1e21_V_per_m2": 1.52, "asymmetry": 0.94, "isotope": "105Pd", "quadrupole_coupling_size_MHz": 24.2, "highest_NQR_line_MHz": 6.47}, "Pd3": {"Vzz_1e21_V_per_m2": -1.82, "asymmetry": 0.0, "isotope": "105Pd", "quadrupole_coupling_size_MHz": 29.1, "highest_NQR_line_MHz": 8.72}, "Pd4": {"Vzz_1e21_V_per_m2": -0.33, "asymmetry": 0.0, "isotope": "105Pd", "quadrupole_coupling_size_MHz": 5.27, "highest_NQR_line_MHz": 1.58}, "Pd5": {"Vzz_1e21_V_per_m2": -4.78, "asymmetry": 0.06, "isotope": "105Pd", "quadrupole_coupling_size_MHz": 76.3, "highest_NQR_line_MHz": 22.9}, "Pd6": {"Vzz_1e21_V_per_m2": -0.88, "asymmetry": 0.32, "isotope": "105Pd", "quadrupole_coupling_size_MHz": 14.0, "highest_NQR_line_MHz": 4.12}, "Zn1": {"Vzz_1e21_V_per_m2": 0.02}, "Zn2": {"Vzz_1e21_V_per_m2": -0.11, "asymmetry": 0.0, "isotope": "67Zn", "quadrupole_coupling_size_MHz": 0.326, "highest_NQR_line_MHz": 0.098}}}, "structure": {"cell": {"a": 3.902, "c": 19.405}, "sites": [["Sc", "1a", 0, 0, 0], ["Pd", "1c", 0.5, 0.5, 0], ["Pd", "2e", 0, 0.5, 0.5], ["Pd", "2h", 0.5, 0.5, 0.2034], ["Pd", "2h", 0.5, 0.5, 0.4019], ["Pd", "4i", 0, 0.5, 0.1047], ["Pd", "4i", 0, 0.5, 0.3031], ["Zn", "2g", 0, 0, 0.2056], ["Zn", "2g", 0, 0, 0.401]], "relaxed_in": "r²SCAN", "starting_structure": "a calculated one from the Alexandria database"}, "ground_state": {"method": "r²SCAN", "program": "our DFT code", "energy_above_hull_meV_per_atom": 49, "magnetic_order": "none"}, "notes_on_the_results": {"notes": ["At Sc, a coarser mesh of k-points changes the gradient by 18%.", "The gradient at Pd1, Pd2, Pd3, Pd4, Pd5 and Pd6 is what is left of large parts that cancel. In our repeats of gradients over 0.3 × 10²¹ V/m² that passed our other checks, our DFT code's and VASP's sizes differed by over a quarter at 3 of 36 sites of Pd and 12 of 55 of Pt.", "At Pd1, Pd2, Pd3, Pd4, Pd5, Pd6, Zn1 and Zn2, a coarser mesh of k-points may change the gradient by up to a quarter, or by 0.04 × 10²¹ V/m² where it is small.", "At Zn1 the asymmetry comes out as 0.00, and 67Zn's coupling and highest NQR line as 0.063 and 0.019 MHz. Only Vzz is given as a value, and it shows only that the gradient is near zero, since in a metal so small a one may be mostly the k-mesh's noise.", "Where the asymmetry is near 1, Vzz's sign and axis say little."]}, "run_times": {"this_property": ["Our DFT code, r²SCAN single point with electric field gradients, 2 runs (20 atoms): 30 s (324 k-points) and 56 s (676 k-points) on 16 vCPUs (Intel Xeon)."]}}